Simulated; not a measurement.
{"series": "The cleavage of D5₁₃ crystals on (0 0 0 1)", "what_changes": "the crystal", "about": "These values are gathered from the members' own records, and the series may have further members that aren't given here. A pair of members is compared in the methods that have both. The methods disagree on it if two put it in opposite orders, each by more than any stated margin, and it's otherwise too close to tell if one is within that margin. Signs are counted likewise. A percentage is null where the mean size is within the margin. Agreement between methods doesn't show that they're right.", "quantities": [{"quantity": "the lowest relaxed work of separation, in J/m²", "methods_and_checks": ["The work of separation is the energy to part the crystal at a cut, per unit area, and so is the sum of the two new faces' energies. The rigid one moves the two sides apart with no atom relaxed, and the traction is its slope with the opening. r²SCAN relaxed a member in VASP 6.6.1 (a patched build), and any other functional is a single point on its structures, strained to its own lattice but for HSE06 and r²SCAN+rVV10. The main method missed its check against published measurements, most of them taken from abstracts or at second hand: Griffith's toughness was off by 64% (1.3 MPa√m) at the median of 12 measured planes of metallic crystals, and too low in 9, as plastic flow adds to the real one, and the order was right in 60% of the pairs whose measurements differ by over 30%. The plane of lowest toughness was one that is seen to cleave most readily in 36 of 47 crystals."], "members": [{"member": "Ni2Al3", "r2SCAN": 3.71, "PBEsol": 3.7, "RPBE": 3.14, "r2SCAN+rVV10": 4.09}, {"member": "Pd2Al3", "r2SCAN": 3.18, "PBEsol": 3.19, "RPBE": 2.63, "r2SCAN+rVV10": 3.56}], "agreement": {"margin": 0.03, "all methods": {"on_each_member's_sign": {"agree": 2, "disagree": 0}, "on_each_pair's_order": {"agree": 1, "disagree": 0}}, "PBEsol against r2SCAN": {"on_each_member's_sign": {"agree": 2, "disagree": 0}, "on_each_pair's_order": {"agree": 1, "disagree": 0}, "mean_difference": 0.0, "mean_absolute_difference_as_percent_of_the_mean_size": 0.3, "mean_absolute_difference_in_changes_between_members_as_percent_of_their_mean_size": 3.8}, "RPBE against r2SCAN": {"on_each_member's_sign": {"agree": 2, "disagree": 0}, "on_each_pair's_order": {"agree": 1, "disagree": 0}, "mean_difference": -0.56, "mean_absolute_difference_as_percent_of_the_mean_size": 16.3, "mean_absolute_difference_in_changes_between_members_as_percent_of_their_mean_size": 3.8}, "r2SCAN+rVV10 against r2SCAN": {"on_each_member's_sign": {"agree": 2, "disagree": 0}, "on_each_pair's_order": {"agree": 1, "disagree": 0}, "mean_difference": 0.38, "mean_absolute_difference_as_percent_of_the_mean_size": 11.0, "mean_absolute_difference_in_changes_between_members_as_percent_of_their_mean_size": 0.0}}}, {"quantity": "the rigid work of separation, in J/m²", "methods_and_checks": ["The work of separation is the energy to part the crystal at a cut, per unit area, and so is the sum of the two new faces' energies. The rigid one moves the two sides apart with no atom relaxed, and the traction is its slope with the opening. r²SCAN relaxed a member in VASP 6.6.1 (a patched build), and any other functional is a single point on its structures, strained to its own lattice but for HSE06 and r²SCAN+rVV10. The main method missed its check against published measurements, most of them taken from abstracts or at second hand: Griffith's toughness was off by 64% (1.3 MPa√m) at the median of 12 measured planes of metallic crystals, and too low in 9, as plastic flow adds to the real one, and the order was right in 60% of the pairs whose measurements differ by over 30%. The plane of lowest toughness was one that is seen to cleave most readily in 36 of 47 crystals."], "members": [{"member": "Ni2Al3", "r2SCAN": 3.81, "PBEsol": 3.76, "RPBE": 3.22, "r2SCAN+rVV10": 4.17}, {"member": "Pd2Al3", "r2SCAN": 3.33, "PBEsol": 3.29, "RPBE": 2.76, "r2SCAN+rVV10": 3.69}], "agreement": {"margin": 0.03, "all methods": {"on_each_member's_sign": {"agree": 2, "disagree": 0}, "on_each_pair's_order": {"agree": 1, "disagree": 0}}, "PBEsol against r2SCAN": {"on_each_member's_sign": {"agree": 2, "disagree": 0}, "on_each_pair's_order": {"agree": 1, "disagree": 0}, "mean_difference": -0.045, "mean_absolute_difference_as_percent_of_the_mean_size": 1.3, "mean_absolute_difference_in_changes_between_members_as_percent_of_their_mean_size": 2.1}, "RPBE against r2SCAN": {"on_each_member's_sign": {"agree": 2, "disagree": 0}, "on_each_pair's_order": {"agree": 1, "disagree": 0}, "mean_difference": -0.58, "mean_absolute_difference_as_percent_of_the_mean_size": 16.2, "mean_absolute_difference_in_changes_between_members_as_percent_of_their_mean_size": 4.2}, "r2SCAN+rVV10 against r2SCAN": {"on_each_member's_sign": {"agree": 2, "disagree": 0}, "on_each_pair's_order": {"agree": 1, "disagree": 0}, "mean_difference": 0.36, "mean_absolute_difference_as_percent_of_the_mean_size": 10.1, "mean_absolute_difference_in_changes_between_members_as_percent_of_their_mean_size": 0.0}}}, {"quantity": "the peak of the rigid traction, in GPa", "methods_and_checks": ["The work of separation is the energy to part the crystal at a cut, per unit area, and so is the sum of the two new faces' energies. The rigid one moves the two sides apart with no atom relaxed, and the traction is its slope with the opening. r²SCAN relaxed a member in VASP 6.6.1 (a patched build), and any other functional is a single point on its structures, strained to its own lattice but for HSE06 and r²SCAN+rVV10. The main method missed its check against published measurements, most of them taken from abstracts or at second hand: Griffith's toughness was off by 64% (1.3 MPa√m) at the median of 12 measured planes of metallic crystals, and too low in 9, as plastic flow adds to the real one, and the order was right in 60% of the pairs whose measurements differ by over 30%. The plane of lowest toughness was one that is seen to cleave most readily in 36 of 47 crystals."], "members": [{"member": "Ni2Al3", "r2SCAN": 24.9, "PBEsol": 23.7, "RPBE": 21.5, "r2SCAN+rVV10": 25.7}, {"member": "Pd2Al3", "r2SCAN": 21.4, "PBEsol": 20.9, "RPBE": 18.4, "r2SCAN+rVV10": 22.1}], "agreement": {"margin": 0.3, "all methods": {"on_each_member's_sign": {"agree": 2, "disagree": 0}, "on_each_pair's_order": {"agree": 1, "disagree": 0}}, "PBEsol against r2SCAN": {"on_each_member's_sign": {"agree": 2, "disagree": 0}, "on_each_pair's_order": {"agree": 1, "disagree": 0}, "mean_difference": -0.85, "mean_absolute_difference_as_percent_of_the_mean_size": 3.7, "mean_absolute_difference_in_changes_between_members_as_percent_of_their_mean_size": 20.0}, "RPBE against r2SCAN": {"on_each_member's_sign": {"agree": 2, "disagree": 0}, "on_each_pair's_order": {"agree": 1, "disagree": 0}, "mean_difference": -3.2, "mean_absolute_difference_as_percent_of_the_mean_size": 13.8, "mean_absolute_difference_in_changes_between_members_as_percent_of_their_mean_size": 11.4}, "r2SCAN+rVV10 against r2SCAN": {"on_each_member's_sign": {"agree": 2, "disagree": 0}, "on_each_pair's_order": {"agree": 1, "disagree": 0}, "mean_difference": 0.75, "mean_absolute_difference_as_percent_of_the_mean_size": 3.2, "mean_absolute_difference_in_changes_between_members_as_percent_of_their_mean_size": 2.9}}}, {"quantity": "Griffith's toughness at its least, in MPa√m", "methods_and_checks": ["The work of separation is the energy to part the crystal at a cut, per unit area, and so is the sum of the two new faces' energies. The rigid one moves the two sides apart with no atom relaxed, and the traction is its slope with the opening. r²SCAN relaxed a member in VASP 6.6.1 (a patched build), and any other functional is a single point on its structures, strained to its own lattice but for HSE06 and r²SCAN+rVV10. The main method missed its check against published measurements, most of them taken from abstracts or at second hand: Griffith's toughness was off by 64% (1.3 MPa√m) at the median of 12 measured planes of metallic crystals, and too low in 9, as plastic flow adds to the real one, and the order was right in 60% of the pairs whose measurements differ by over 30%. The plane of lowest toughness was one that is seen to cleave most readily in 36 of 47 crystals."], "members": [{"member": "Ni2Al3", "r2SCAN": 1.03}, {"member": "Pd2Al3", "r2SCAN": 0.85}]}]}